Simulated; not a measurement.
{"formula": "La2Se2S", "space_group": "Cmc2_1", "property": "spontaneous polarisation and its reversal", "method": {"name": "r²SCAN+rVV10, with a search for a non-polar structure from which the Berry phase could be followed, at 0 K", "program": "The DFT code, with our own scripts for that search", "known_error": "In our tests on eight crystals a second program repeated the reference's energy within about 4 meV per atom, but those references all had sound paths to their crystals, and lay less than 200 meV per atom above them."}, "notes": ["The reference was relaxed with its symmetry held, and is given with its own axes, origin and order of sites.", "Of three far references that were found, DFT was given only the two that a learned potential, PET-OMat, chose after relaxing each itself. No value here is the potential's.", "References were sought only in the crystal's primitive cell. An antipolar order that needs a larger cell wasn't tried, and could lie far lower, even below the crystal.", "The remaining notes are on the crystal's structure and ground state.", "The gap in r²SCAN+rVV10 is typically 20 to 30% too narrow, by our tests."], "caution": "Some of these results are doubtful; see the notes after them.", "values": {"spontaneous_polarisation_μC_per_cm2": null, "switching_barrier_upper_bound_meV_per_atom": null, "polar_well_depth_upper_bound_meV_per_atom": null, "ideal_switching_field_upper_bound_MV_per_cm": null, "reference_energy_above_the_crystal_meV_per_atom": 108, "reference_structure": {"space_group": "Cmcm", "cell": {"a": 4.749, "b": 17.667, "c": 6.37}, "sites": [["La", "4c", 0, 0.1723, 0.25], ["La", "4c", 0, 0.4354, 0.25], ["Se", "4a", 0, 0, 0], ["Se", "4c", 0, 0.8034, 0.25], ["S", "4c", 0, 0.6, 0.25]]}}, "structure": {"cell": {"a": 4.279, "b": 17.675, "c": 7.38}, "sites": [["La", "4a", 0, 0.0532, 0], ["La", "4a", 0, 0.3154, 0.029], ["Se", "4a", 0, 0.3082, 0.4695], ["Se", "4a", 0, 0.4671, 0.2047], ["S", "4a", 0, 0.1095, 0.3643]], "relaxed_in": "r²SCAN+rVV10", "starting_structure": "a calculated one from the Alexandria database"}, "ground_state": {"method": "r²SCAN+rVV10", "program": "dft", "energy_above_hull_meV_per_atom": 80, "magnetic_order": "none"}, "notes_on_the_results": {"notes": ["Those differ slightly, which adds to the error of any difference between the runs, and can by itself fail a check.", "No polarisation or barrier is given. The reference is a non-polar structure halfway to the reversed crystal, but it has no gap, or one under 0.15 eV, in r²SCAN+rVV10 (whose gaps are usually too narrow). Each atom is taken straight to a nearby place of its kind in the reversed copy, so routes on which a group turns far, and most on which layers slide, aren't tried.", "With no path to it, a reference this high says little of how firmly the crystal is polar, and no depth is given for the polar well.", "The search went on to far references, which take a large shear, or a shift of over 1.2 Å for some atom or 0.56 Å as a root mean square. Their paths' values are printed only for comparison, since a real crystal may well not switch by so long a route.", "A far one, in space group P2_1/c, lies 90.8 meV per atom above the crystal. Its unrelaxed path's barrier is 190 meV per atom, and it carries 40.5 μC/cm².", "A far one, in space group P2/m, lies 106 meV per atom above the crystal. Its unrelaxed path's barrier is 275 meV per atom, and it carries 40.5 μC/cm²."]}, "run_times": {"this_property": ["r²SCAN+rVV10 relaxation (10 atoms, 40 k-points, 17 steps): 51 s on 4 vCPUs (AMD EPYC).", "r²SCAN+rVV10 relaxation, 6 runs (10 atoms): from 12 s (162 k-points, 5 steps) to 20 s (40 k-points, 11 steps) on 16 vCPUs (AMD EPYC), summing to 97 s.", "r²SCAN+rVV10 single point, 2 runs (10 atoms): 7 s (144 k-points) and 12 s (320 k-points) on 16 vCPUs (AMD EPYC).", "The learned potential PET-OMat, screening of polarisation-switching paths (10 atoms, 3 paths): 20 s on 4 vCPUs (AMD EPYC).", "r²SCAN+rVV10 single point with band energies, 5 runs (10 atoms): from 6 s (72 k-points, bands at 29 k-points) to 16 s (72 k-points, bands at 250 k-points) on 16 vCPUs (AMD EPYC), summing to 56 s.", "r²SCAN+rVV10 single point with band energies (10 atoms, 45 k-points, bands at 20 k-points): 14 s on 4 vCPUs (AMD EPYC).", "r²SCAN+rVV10 single point with Berry-phase polarisation, 19 runs (10 atoms, 196 k-points): 11 to 27 s each on 16 vCPUs (AMD EPYC), summing to 5.7 min.", "r²SCAN+rVV10 single point with Berry-phase polarisation (10 atoms, 196 k-points): 32 s on 4 vCPUs (AMD EPYC).", "r²SCAN+rVV10 single point with Berry-phase polarisation (10 atoms, 196 k-points): 73 s on 16 vCPUs (AMD EPYC).", "Together these used 2.7 vCPU-hours."]}}